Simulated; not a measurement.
{"formula": "Mn3Ir4Ga", "space_group": "Pmmm", "property": "Bader charges", "method": {"name": "r²SCAN, with Bader's analysis of the density", "program": "our DFT code", "known_error": "In our tests on over 100 crystals, our DFT code's and VASP's mean charges of an element differed by 0.01 e in the median, and by about 0.3 e at most, in perchlorates, where our DFT code's match a calculation with all the electrons."}, "notes": ["Sites are numbered by element in the order of the structure's list, and are given only where an element's atoms differ by 0.05 e or more.", "A Bader charge is not an oxidation state: in a salt it's usually smaller, and in an alloy it also counts how the atoms share the space.", "Our own script averages the atoms' charges, and gives any maximum of the density on a bond between two like atoms of a non-metal or metalloid to those atoms.", "Electrons between the atoms, as in an electride, count as an atom's unless the density has a maximum there.", "The values leave out spin–orbit coupling.", "The remaining notes are on the crystal's structure and ground state.", "r²SCAN can give a metal moments that are too large, or that the real one lacks, and can choose the wrong order.", "r²SCAN's large moments on Mn made several metals' volumes over 5% too large in our tests."], "caution": "The crystal's structure or ground state is in some doubt; see the notes after the results.", "structure": {"cell": {"a": 3.059, "b": 4.262, "c": 8.533}, "sites": [["Mn", "1a", 0, 0, 0], ["Mn", "2r", 0, 0.5, 0.248], ["Ir", "1f", 0.5, 0.5, 0], ["Ir", "1h", 0.5, 0.5, 0.5], ["Ir", "2s", 0.5, 0, 0.2549], ["Ga", "1c", 0, 0, 0.5]], "relaxed_in": "r²SCAN", "starting_structure": "a calculated one from the Alexandria database"}, "values": {"mean_charges_e": {"Mn": 0.97, "Ir": -0.93, "Ga": 0.83}, "charges_of_unlike_sites_e": {"Ir1": -0.98, "Ir2": -0.88, "Ir3": -0.94}, "mean_basin_volumes_Å3": {"Mn": 9.3, "Ir": 18.4, "Ga": 9.8}}, "ground_state": {"method": "r²SCAN", "program": "our DFT code", "energy_above_hull_meV_per_atom": 40, "magnetic_order": "antiferromagnetic"}, "notes_on_the_results": {"notes": ["The remaining notes are on the crystal's structure and ground state.", "The crystal's relaxation moved far from the starting structure."]}, "run_times": {"this_property": ["Our DFT code, r²SCAN single point with Bader charges (16 atoms, 384 k-points, spin-polarised): 65 s on 16 vCPUs (AMD EPYC)."]}}